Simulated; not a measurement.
{"formula": "UPtGe", "space_group": "Pnma", "property": "Bader charges", "method": {"name": "r²SCAN, with Bader's analysis of the density", "program": "our DFT code", "known_error": "In our tests on over 100 crystals, our DFT code's and VASP's mean charges of an element differed by 0.01 e in the median, and by about 0.3 e at most, in perchlorates, where our DFT code's match a calculation with all the electrons."}, "notes": ["A Bader charge is not an oxidation state: in a salt it's usually smaller, and in an alloy it also counts how the atoms share the space.", "Our own script averages the atoms' charges, and gives any maximum of the density on a bond between two like atoms of a non-metal or metalloid to those atoms.", "Electrons between the atoms, as in an electride, count as an atom's unless the density has a maximum there.", "The values leave out spin–orbit coupling.", "The remaining notes are on the crystal's structure and ground state.", "A partly filled 5f shell has several states in r²SCAN, and a calculation can end in one that is up to 0.1 eV per atom above the lowest, with another gap and another ranking of the magnetic orders. In our tests, r²SCAN's volumes for metals with moments on uranium ran from 4% too small to 7% too large.", "DFT can miss strong correlation in the 5f bands of uranium, so the real states at the Fermi level may be quite different.", "r²SCAN can give a metal moments that are too large, or that the real one lacks, and can choose the wrong order."], "caution": "The crystal's structure or ground state is in some doubt; see the notes after the results.", "values": {"mean_charges_e": {"U": 1.62, "Pt": -1.34, "Ge": -0.28}, "mean_basin_volumes_Å3": {"U": 20.3, "Pt": 22.7, "Ge": 17.3}}, "structure": {"cell": {"a": 7.203, "b": 4.457, "c": 7.508}, "sites": [["U", "4c", 0.0078, 0.25, 0.2145], ["Pt", "4c", 0.2843, 0.25, 0.92], ["Ge", "4c", 0.1966, 0.25, 0.5881]], "relaxed_in": "r²SCAN", "starting_structure": "a calculated one from the Materials Project"}, "ground_state": {"method": "r²SCAN", "program": "our DFT code", "energy_above_hull_meV_per_atom": 0, "magnetic_order": "antiferromagnetic"}, "notes_on_the_results": {"notes": ["The remaining notes are on the crystal's structure and ground state.", "The ground state's moments on uranium are the spins alone, without the orbital moments that spin–orbit coupling brings. The real moments on uranium, and their order, may be quite different, and in many such metals they vanish."]}, "run_times": {"this_property": ["Our DFT code, r²SCAN single point with Bader charges (24 atoms, 200 k-points, spin-polarised): 3.3 min on 16 vCPUs (AMD EPYC)."]}}